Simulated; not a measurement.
{"formula": "Mg2Al3CrS8", "space_group": "R-3m", "property": "relaxed structure and formation energy", "method": {"name": "r²SCAN", "program": "dft", "known_error": "On compounds other than oxides and halides in our tests, it missed measured formation enthalpies by 0.06 eV per atom and volumes by 1.6% on average. Its competing phases and elements may have used any of our builds. Put on one zero, their energies agreed within 0.13 meV per atom in nine of ten, but about one magnetic run in fifty ended in another state."}, "notes": ["A learned potential took the relaxation's first steps, and DFT finished it. No distortion of lower symmetry was looked for, except any that an order of spins or orbitals brings, so the crystal may be unstable against one.", "The hull is built from a list of measured and predicted phases of these elements, in the same method. Most of those were relaxed by a learned potential and then loosely by DFT, which in a few left the potential's cell as it was.", "In our tests the cohesive energies of 22 transition metals missed by 0.4 eV per atom on average, and a compound carries its elements' errors in proportion.", "A label such as S1 counts that element's sites, in the structure's order.", "Our list of phases has no other structure of this formula, so none was compared.", "The relaxed crystal is itself among the listed phases, one from the Materials Project.", "Its gap is called direct or indirect in the zone of the magnetic cell, which is twice as large as the crystal's primitive cell and folds its bands.", "r²SCAN can choose the wrong magnetic order, or give one to a crystal that really has none."], "caution": "Some of these results are doubtful; see the notes after them.", "values": {"formation_energy_eV_per_atom": -1.351, "energy_above_hull_meV_per_atom": 12, "cohesive_energy_eV_per_atom": 4.3, "band_gap_eV": 2.33, "gap_is_direct": false, "least_direct_gap_eV": 2.43, "density_g_per_cm3": 2.76, "volume_Å3_per_atom": 18.84, "magnetic_order": "antiferromagnetic", "kind_of_order_is_decided_in_this_method": true, "net_moment_μB_per_formula_unit": 0.0, "dimensions_of_bonding": 3, "is_polar": false, "nearest_neighbours_Å": {"Mg–S": 2.41, "Al–S": 2.43, "Cr–S": 2.43}, "neighbours": {"Mg": "4 S (1 at 2.41 and 3 at 2.42 Å) [MgS₄ tetrahedron]", "Al": "6 S at 2.43 Å [AlS₆ octahedron, angles 84 to 96°]", "Cr": "6 S at 2.43 Å [CrS₆ octahedron, angles 84 to 96°]", "S1": "1 Mg at 2.41 Å and 3 Al at 2.43 Å", "S2": "1 Mg at 2.42 Å, 2 Al at 2.43 Å and 1 Cr at 2.43 Å"}, "shortest_distances_of_other_pairs_Å": {"Al–Al": 3.59, "Al–Cr": 3.61}, "lowest_mixture_of_other_formulas": [{"formula": "MgAl2S4", "space_group": "Pnma", "share_of_atoms": 0.75, "formation_energy_eV_per_atom": -1.401, "structure_is_from": "the Materials Project"}, {"formula": "MgCr2S4", "space_group": "Fd-3m", "share_of_atoms": 0.25, "formation_energy_eV_per_atom": -1.248, "structure_is_from": "the Materials Project"}], "energy_above_that_mixture_meV_per_atom": 12}, "structure": {"cell": {"a": 7.184, "c": 17.699}, "sites": [["Mg", "6c", 0, 0, 0.3742], ["Al", "9d", 0.5, 0, 0.5], ["Cr", "3a", 0, 0, 0], ["S", "6c", 0, 0, 0.238], ["S", "18h", 0.1507, 0.8493, 0.0876]], "relaxed_in": "r²SCAN", "before_relaxation": {"source": "a calculated one from the Materials Project", "space_group": "R-3m", "cell": {"a": 7.218, "c": 17.778}, "sites": [["Mg", "6c", 0, 0, 0.3745], ["Al", "9d", 0.5, 0, 0.5], ["Cr", "3a", 0, 0, 0], ["S", "6c", 0, 0, 0.2382], ["S", "18h", 0.15, 0.85, 0.0873]]}}, "notes_on_the_results": {"notes": ["Through its 4 S, Mg shares corners with 9 Al and 3 Cr. Through its 6 S, Al shares edges with 4 Al and 2 Cr, and corners with 6 Mg. Through its 6 S, Cr shares edges with 6 Al, and corners with 6 Mg.", "The formation energy is relative to hcp Mg, fcc Al, antiferromagnetic bcc Cr and orthorhombic S₈.", "Without a U, the gap in r²SCAN of a compound with moments on an open d shell can be several times too narrow."]}, "run_times": {"relaxation_and_ground_state": ["The learned potential PET-OMat, first guess at the structure, which DFT may not use (14 atoms): 7 s on 4 vCPUs (Intel Xeon).", "r²SCAN single point, 5 runs: from 9 s (14 atoms, 50 k-points, light settings) to 15 s (28 atoms, 25 k-points, spin-polarised, light settings) on 4 vCPUs (AMD EPYC), summing to 60 s.", "r²SCAN single point, 4 runs (spin-polarised): from 8 s (14 atoms, 196 k-points) to 13 s (28 atoms, 98 k-points) on 16 vCPUs (AMD EPYC), summing to 40 s.", "r²SCAN relaxation (14 atoms, 50 k-points, spin-polarised, 6 steps): 8 s on 16 vCPUs (AMD EPYC).", "r²SCAN single point with band energies, 2 runs (28 atoms, 98 k-points, spin-polarised): 13 s (bands at 8 k-points) and 20 s (bands at 27 k-points) on 16 vCPUs (AMD EPYC).", "Together these used 26 vCPU-minutes."]}}